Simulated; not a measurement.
{"formula": "SiS2", "space_group": "Ibam", "property": "point defect", "of": {"defect": "P on S's site"}, "method": {"name": "r²SCAN+rVV10 supercell at one k-point, searched from several starting structures in PBEsol, corrected for its size, and set against HSE06's band edges", "program": "VASP 6.6.1, with our DFT code for the band edges and the permittivity, and pydefect 0.10.1 for the correction", "known_error": "Twenty-four acceptors' levels were 0.26 eV from measured ones on average, and mostly too deep; formation energies were 0.5 eV off for Schottky and Frenkel pairs, nearly all in halides, and a like calculation of neutral oxygen vacancies was 0.8 eV off."}, "notes": ["Charges from +1 to −1 were calculated, in a supercell of 48 atoms whose images lie 11.0 Å apart. There, at one mean-value k-point, away from Γ, VASP relaxed eight defect structures with PBEsol, and then, with r²SCAN+rVV10, the best at each charge that the defect held. A relaxation stops, often at its first step in the second functional, once it is predicted to gain under 4 meV more in the first or 8 meV in the second, and that gain is counted. One that runs out of steps may have up to 50 meV left. The size correction (after Kumagai and Oba) uses a static permittivity of 3.7 to 7.7 by axis.", "Only the nearest neighbours are listed, so longer bonds may be left out.", "The remaining notes are on the crystal's structure and ground state.", "The crystal lies 7 meV per atom above another structure of this formula, one from the Materials Project in space group P2_1/c, whose strongest bonds, judged by their lengths, form layers.", "A real form can lie above another if it is made at high pressure or temperature. DFT can also misrank two forms, as r²SCAN puts rutile above anatase, and hcp Co above bcc.", "The gap in r²SCAN+rVV10 is typically 20 to 30% too narrow, by our tests."], "caution": "Some of these results are doubtful; see the notes after them.", "structure": {"cell": {"a": 5.537, "b": 9.543, "c": 5.524}, "sites": [["Si", "4a", 0, 0, 0.25], ["S", "8j", 0.211, 0.1184, 0]], "relaxed_in": "r²SCAN+rVV10", "starting_structure": "a measured one from the Crystallography Open Database"}, "values": {"stable_charges": null, "transition_levels": null, "formation_energy_with_fermi_level_at_valence_band_top_eV": null, "formation_energy_with_fermi_level_in_mid_gap_eV": null}, "ground_state": {"method": "r²SCAN+rVV10", "program": "our DFT code", "energy_above_hull_meV_per_atom": 7, "magnetic_order": "none"}, "notes_on_the_results": {"notes": ["The band edges are HSE06's, by our DFT code, 3.8 eV apart. Aligned by the mean electrostatic potential, HSE06's valence-band top lies 0.45 eV below r²SCAN+rVV10's, and its conduction-band bottom 0.29 eV above r²SCAN+rVV10's, whose gap is 3.10 eV with the supercell's settings. Unless it is said below, a deep level stays put while those edges move, so its depth changes by that edge's shift.", "The defect's levels aren't settled, since at a charge of +1 the whole cell rearranged. Started from the same rearrangement, the perfect supercell gains nothing that matters in PBEsol, so the rearrangement is the defect's own, and reaches too far for this cell.", "The study goes on without counting those runs of the defect, so none of the numbers below is settled. As the Fermi level rises through the gap, the defect's charge goes from +1 to 0, then −1. (+1/0) lies 0.64 eV above the valence-band top and 3.20 eV below the conduction-band bottom. (0/−1) lies 2.06 eV above the valence-band top and 1.78 eV below the conduction-band bottom. A missing state could only deepen the acceptor level.", "At a charge of −1, it has 2 Si at 2.16 Å, where S had 2 Si at 2.13 Å, and lies 0.3 Å off the site. At a charge of 0, with one unpaired electron and 68% of the atoms' spin on one P, it has 2 Si at 2.23 Å, where S had 2 Si at 2.13 Å. At a charge of +1, it has 1 S at 2.22 Å and 2 Si at 2.32 Å, where S had 2 Si at 2.13 Å, and lies 1.5 Å off the site, and 4 S atoms have moved 0.6 to 0.7 Å off their sites.", "Formation energy, not settled: 1.33 eV with the Fermi level in mid-gap (0.69 eV at the valence-band top and −0.45 eV at the conduction-band bottom), under the conditions of growth that favour the defect most, with chemical potentials, counted from the elements at 0 K, of −0.17 eV for P and −1.03 eV for S, in equilibrium with solid SiP₂ from the Materials Project. Where the energy is below zero, the defect would form until it had moved the Fermi level.", "At a charge of −1 the defect can capture a hole from the valence-band top, which frees 2.06 eV. Its luminescence isn't settled, since its levels aren't, so these numbers are only for information. The atoms then move, by 2.0 amu^½ Å in mass-weighted distance, and give 0.36 eV to phonons, so the emission peaks at 1.70 eV. Of that relaxation, 0.10 eV is the correction for the cell's size, mostly for the ions' polarisation beyond it. The motion and its forces are only those within the cell. By the forces that set off that motion, the phonons' mean energy is 58 meV, and so the Huang–Rhys factor is 6.1. That makes the band 0.34 eV wide at half its height in the cold, and 0.38 eV at 300 K. The two states' parabolas cross 2.0 eV up, which is the classical barrier to capture without light. Any error in HSE06's gap passes into these energies.", "At a charge of +1 at least one starting structure didn't settle, or rearranged the whole cell, and is left out.", "These further numbers aren't settled. Another state at a charge of +1 isn't counted, since the whole cell rearranged. If it is counted, then by r²SCAN+rVV10's own states, at +1, 0 and −1, (+1/0) lies 0.95 eV above the valence-band top."]}, "run_times": {"this_property": ["Our DFT code, r²SCAN single point, 2 runs (6 atoms): 6 s (72 k-points) and 8 s (245 k-points) on 4 vCPUs (AMD EPYC).", "Our DFT code, r²SCAN single point with band energies, 3 runs (6 atoms): from 6 s (72 k-points, bands at 18 k-points) to 11 s (72 k-points, bands at 97 k-points) on 4 vCPUs (AMD EPYC), summing to 24 s.", "Our DFT code, HSE06 single point with band energies (6 atoms, 32 k-points, bands at 2 k-points): 6 s on 16 vCPUs (AMD EPYC).", "Our DFT code, r²SCAN DFPT Γ-point phonons, permittivity and Born charges with their ground state (6 atoms, 72 k-points, further k-points of its own for the field's response): 10 s on 16 vCPUs (AMD EPYC).", "pydefect, finite-size charge corrections, 9 runs: 2 to 3 s each on 4 vCPUs (AMD EPYC), summing to 20 s.", "Its runs, timed or not, include those on the perfect crystal, and any on an element, but not those behind its hull of competing phases."]}}